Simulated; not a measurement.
{"formula": "TaS2", "space_group": "R3m", "property": "band gap", "method": {"name": "HSE06, without phonons or spin–orbit coupling", "program": "dft", "known_error": "In our one test on a magnet of a 4d or 5d metal HSE06's gap was about 2 eV wider than the measured one, and in 44 magnetic insulators of 3d metals it missed by 0.7 eV on average."}, "notes": ["Whether the gap is direct is judged in the zone of the magnetic cell, which is 4 times as large as the crystal's primitive cell and folds its bands.", "HSE06 with spin–orbit coupling isn't set up here for magnets.", "Spin–orbit coupling, which is left out, may change this gap.", "An atomic sphere holds only a third to three quarters of a 4d or 5d ion's spin.", "The remaining notes are on the crystal's structure and ground state.", "The magnetic orders were compared without spin–orbit coupling, which is strong on Ta, and can change which is lowest.", "r²SCAN+rVV10 can choose the wrong magnetic order, or give one to a crystal that really has none."], "caution": "Some of these results are doubtful; see the notes after them.", "structure": {"cell": {"a": 3.323, "c": 18.478}, "sites": [["Ta", "3a", 0, 0, 0], ["S", "3a", 0, 0, 0.2491], ["S", "3a", 0, 0, 0.4178]], "relaxed_in": "r²SCAN+rVV10", "starting_structure": "a calculated one from the Materials Project"}, "values": {"band_gap_eV": 0.46, "gap_type": "indirect", "least_direct_gap_eV": 0.55, "band_gap_with_spin_orbit_eV": null, "sizes_of_the_largest_moments_within_atomic_spheres_μB": {"Ta": 0.38}}, "ground_state": {"method": "r²SCAN+rVV10", "program": "dft", "energy_above_hull_meV_per_atom": 0, "band_gap_eV": 0.11, "band_gap_with_spin_orbit_eV": 0.0, "magnetic_order": "antiferromagnetic"}, "notes_on_the_results": {"notes": ["HSE06 can hold up moments and open a false gap in a compound of a 4d or 5d metal that is really a metal, as many ruthenates and molybdates are.", "The remaining notes are on the crystal's structure and ground state.", "In its magnetic order, a distortion shifts atoms by up to 0.01 Å, which is averaged out in the structure that is given.", "Calculated moments can open a gap as narrow as this crystal's in one that is really a metal, as r²SCAN's do in TaSe₂, though a real gap may also be wider."]}, "run_times": {"this_property": ["HSE06 single point with band energies, 3 runs (12 atoms, 40 k-points, spin-polarised): from 3.7 min (bands at 7 k-points) to 5.4 min (bands at 10 k-points) on 16 vCPUs, summing to 14 min.", "PBEsol+U single point (12 atoms, 24 k-points, spin-polarised): 12 s on 4 vCPUs (AMD EPYC).", "HSE06 single point (12 atoms, 40 k-points, spin-polarised): 2.6 min on 16 vCPUs (AMD EPYC).", "Together these used 4.4 vCPU-hours."]}}